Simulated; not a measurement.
{"formula": "Sr2GdOsO6", "space_group": "P2_1/c", "property": "Mössbauer parameters", "of": {"nucleus": "155Gd"}, "method": {"name": "r²SCAN", "program": "dft", "known_error": "In our tests its isomer shifts missed 17 measured ones by 0.02 mm/s on average, of a range of 0.7."}, "notes": ["The parameters are for atoms at rest. Velocities are for the γ ray of 86.5 keV. The coupling is eQVzz, for the ground level's tabulated quadrupole moment Q of +1270 mb (Stone, IAEA, INDC(NDS)-0833, 2021).", "The isomer shift is against a source in SmPd₃, from the density at the nucleus by a straight line that is fitted to the measured shifts of 17 sites. Thirteen of those sites are in closely related silicides, and none is in an oxide. In our tests on three metals, Vzz was 0.4 to 1.6 times the measured one.", "Spin–orbit coupling is left out, which can move the gradients at and beside Gd and Os. In our tests it moved some heavy elements' by next to nothing, and Bi's in Bi₂Se₃ by over half.", "The gradients are those of the magnetic state, whose order, uneven filling of the orbitals or slight distortion can give a site a gradient or an asymmetry that the structure's symmetry forbids.", "A range runs over a site's atoms, which the magnetic state makes differ.", "The remaining notes are on the crystal's structure and ground state.", "The magnetic orders were compared without spin–orbit coupling, which is strong on Os, and can change which is lowest.", "r²SCAN can choose the wrong magnetic order, or give one to a crystal that really has none."], "caution": "The crystal's structure or ground state is in some doubt; see the notes after the results.", "values": {"sites": {"Gd": {"isomer_shift_mm_per_s": 0.46, "quadrupole_coupling_mm_per_s": {"from": 1.02, "to": 1.11}, "Vzz_1e21_V_per_m2": {"from": 2.31, "to": 2.51}, "asymmetry": {"from": 0.11, "to": 0.28}}}}, "structure": {"cell": {"a": 5.806, "b": 5.879, "c": 10.048, "beta": 124.88}, "sites": [["Sr", "4e", 0.26, 0.0386, 0.7506], ["Gd", "2a", 0, 0, 0], ["Os", "2d", 0.5, 0, 0.5], ["O", "4e", 0.1893, 0.0226, 0.2687], ["O", "4e", 0.2709, 0.6952, 0.0408], ["O", "4e", 0.3523, 0.229, 0.0437]], "relaxed_in": "r²SCAN", "starting_structure": "a calculated one from the Open Quantum Materials Database"}, "ground_state": {"method": "r²SCAN", "program": "dft", "energy_above_hull_meV_per_atom": 0, "magnetic_order": "antiferromagnetic"}, "notes_on_the_results": {"notes": ["No hyperfine field is given, since in our tests at Eu and Gd its contact part was 3 to 8 times the whole measured field.", "The remaining notes are on the crystal's structure and ground state.", "Without a U, the gap in r²SCAN of a compound with moments on an open d shell can be several times too narrow."]}, "run_times": {"this_property": ["r²SCAN single point with electric field gradients (40 atoms, 80 k-points, spin-polarised): 2.2 min on 16 vCPUs (Intel Xeon)."]}}